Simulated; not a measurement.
{"material": "Pt₃Si on c-BN(001)", "family": "contacts to nitride semiconductors", "design": {"semiconductor": "c-BN", "face": "(001)", "contact": "Pt3Si"}, "name": "Pt₃Si on c-BN(001)", "semiconductor": "c-BN", "semiconductor_face": "(001)", "contact": "Pt3Si", "contact_structure": "cementite type", "contact_space_group": "Pnma", "spin": "none, so any magnetic order is left out", "terminating_element": null, "segregated_element": null, "method": "Periodic cells of alternating semiconductor and contact, each with two interfaces and its own orientation of the contact, which takes the strain. The learned potential PET-MAD chose each cell's endings and arrangement. Our DFT code then relaxed all but the semiconductor's middle in r²SCAN (PAW, 480 eV). A barrier joins r²SCAN's Fermi level to the bulk's HSE06 band edges through the electrostatic potential in that middle, with spin–orbit coupling in the valence edge. It and the interface energy are means of the cell's two interfaces. The interface energy is against the bulk semiconductor and the strained contact, whose strain energy is the learned potential's, at the chemical potentials given, which are in the middle of any range that is left free, and against the pure element for any added atoms. That with no reservoir has each cell at the potentials that favour it least, of those that the two crystals allow. A relaxation has settled once its forces are under 0.12 eV/Å and the next step promises under 0.03 eV, or once they are under 0.35 eV/Å and two steps have gained under 0.03 eV.", "check_against_measurements": {"summary": "This method failed its comparison with measurements on such contacts. Against published electron barriers of 13 contacts on GaN and AlN, it was 1.16 eV off (root mean square), though studies of n-type and p-type layers differ by more than that among themselves. Within one study, the difference between two contacts was 1.00 eV off, which is worse than the 0.42 eV of predicting none. AlGaN₂, BN, most compounds and interface energies are unchecked. That comparison came before the search was made to favour stoichiometric faces, and a rerun of most of its cases was still worse than predicting none. The calculated gaps of GaN and AlN are 3.15 and 5.61 eV, against a measured 3.43 (Liu et al., MRS Proceedings) and 6.02 (Physical Review B 82, 075208, 2010). So these values are this method's, and aren't known to be a real contact's.", "properties": {}}, "notes": ["with one cell, the barrier is that of the arrangement found, and another search could give a different one", "every interface is clean and at 0 K; the search lets the outer 3 to 4 Å of each crystal mix, which for a reactive metal can take up most or all of the contact, as that may be only 11 Å thick", "the search is short and can miss the lowest arrangement, and the barriers have no image lowering or band bending", "the k-mesh is shifted to leave out the zone's centre, so states at a band's very edge aren't sampled; a negative barrier means that the Fermi level lies in the band, and its size is rough", "VASP supplied the band edges' small steps from the k-mesh to the true extrema, and the spin–orbit shift", "in choosing the cells, any more or less N than a stoichiometric face has was priced at whichever end of the semiconductor's range of chemical potentials favours it least"], "electron_barrier_eV": 3.2, "hole_barrier_eV": 2.58, "hse06_band_gap_eV": 5.78, "interface_energy_J_per_m2": 3.77, "interface_energy_with_no_reservoir_J_per_m2": 4.03, "values_are": "means over the cells", "cells_without_a_result": 0, "barrier_standard_error_eV": 0.27, "barrier_standard_error_is": "from the 0.27 eV by which such a contact's cells usually scatter", "chemical_potentials_against_the_elements_eV": {"B": -1.32, "N": -1.32, "Pt": -0.36, "Si": -1.07}, "cells": [{"contact_face": "(010)", "contact_strains_percent": [3.1, 1.0], "area_angstrom2": 32.6, "formula": "B46N46Pt27Si10", "electron_barrier_eV": 3.2, "hole_barrier_eV": 2.58, "interface_energy_J_per_m2": 3.77, "rough_electron_barriers_at_the_semiconductors_upper_and_lower_faces_from_the_field_in_its_middle_eV": [3.32, 3.08], "k_mesh": [6, 6, 1], "largest_force_eV_per_angstrom": 0.244, "relaxation_settled": true, "thickest_mixed_layer_angstrom": 0.4, "contact_atoms": 37, "contact_atoms_over_3.6_angstrom_from_the_semiconductors": 23, "structure_from_the_learned_potential": {"lattice_angstrom": [[2.555, 5.11, 0.0], [-5.11, 2.555, 0.0], [0.665, -0.878, 33.871]], "species": ["Pt", "Pt", "Pt", "Pt", "Si", "Si", "B", "Pt", "Pt", "N", "N", "N", "B", "B", "B", "B", "B", "N", "N", "N", "N", "N", "B", "B", "B", "B", "B", "N", "N", "N", "N", "N", "B", "B", "B", "B", "B", "N", "N", "N", "N", "N", "B", "B", "B", "B", "B", "N", "N", "N", "N", "N", "B", "B", "B", "B", "B", "N", "N", "N", "N", "N", "B", "B", "B", "B", "B", "N", "N", "N", "N", "N", "B", "B", "B", "B", "B", "N", "N", "N", "N", "N", "B", "B", "B", "B", "B", "N", "N", "N", "N", "N", "B", "B", "B", "B", "B", "N", "N", "N", "Pt", "Pt", "Si", "Si", "Pt", "Pt", "Pt", "Pt", "Pt", "Si", "Pt", "Pt", "Si", "Pt", "Pt", "Pt", "Pt", "Si", "Pt", "Si", "Pt", "Pt", "Pt", "Pt", "Pt", "Si", "Pt", "Pt", "Si"], "cartesian_positions_angstrom": [[-2.916, 3.828, -11.422], [-0.583, 1.839, -11.333], [-2.263, 6.658, -10.876], [-0.248, 4.64, -10.88], [1.136, 2.951, -9.84], [-1.55, 3.569, -9.282], [-0.923, 6.022, -9.205], [1.244, 5.569, -8.898], [-3.786, 2.956, -8.861], [-1.362, 5.033, -8.119], [-3.857, 5.021, -8.112], [-1.202, 2.409, -8.009], [-2.598, 5.124, -7.255], [-0.087, 5.098, -7.238], [0.038, 2.524, -7.2], [-0.006, 0.034, -7.185], [-2.47, 2.549, -7.177], [-2.574, 6.406, -6.358], [0.016, 3.84, -6.338], [-0.035, 6.378, -6.327], [-2.55, 3.839, -6.307], [0.009, 1.271, -6.278], [1.272, 3.838, -5.421], [-1.291, 6.387, -5.414], [-1.276, 3.841, -5.409], [-1.283, 1.275, -5.404], [-3.823, 3.826, -5.39], [1.274, 5.111, -4.509], [-1.282, 2.556, -4.517], [-1.279, 5.113, -4.512], [1.282, 2.562, -4.514], [-3.834, 2.545, -4.5], [-0.008, 5.108, -3.6], [-2.552, 2.556, -3.6], [-2.557, 5.114, -3.608], [0.001, -0.006, -3.593], [0.002, 2.559, -3.613], [0.0, 6.387, -2.71], [-2.555, 3.832, -2.71], [-2.555, 6.387, -2.71], [0.0, 1.278, -2.71], [0.0, 3.832, -2.71], [1.278, 3.832, -1.807], [-1.278, 1.278, -1.807], [-1.278, 3.832, -1.807], [-1.278, 6.387, -1.807], [-3.832, 3.832, -1.807], [1.278, 5.11, -0.903], [-1.278, 2.555, -0.903], [-1.278, 5.11, -0.903], [-3.832, 2.555, -0.903], [-3.832, 5.11, -0.903], [-2.555, 5.11, 0.0], [0.0, 0.0, 0.0], [0.0, 2.555, 0.0], [0.0, 5.11, 0.0], [-2.555, 2.555, 0.0], [-2.555, 6.387, 0.903], [0.0, 1.278, 0.903], [0.0, 3.832, 0.903], [0.0, 6.387, 0.903], [-2.555, 3.832, 0.903], [-1.278, 3.832, 1.807], [-1.278, 6.387, 1.807], [-3.832, 3.832, 1.807], [1.278, 3.832, 1.807], [-1.278, 1.278, 1.807], [-1.278, 5.11, 2.71], [-3.832, 2.555, 2.71], [-3.832, 5.11, 2.71], [1.278, 5.11, 2.71], [-1.278, 2.555, 2.71], [-0.001, 2.555, 3.603], [0.002, 5.113, 3.608], [-2.554, 2.554, 3.602], [-2.554, 5.109, 3.607], [-0.001, -0.004, 3.601], [-0.003, 1.274, 4.5], [-2.556, 6.385, 4.512], [0.008, 3.835, 4.513], [-2.549, 3.824, 4.51], [-2.552, 1.283, 4.512], [-3.839, 3.824, 5.386], [1.278, 3.836, 5.401], [-1.276, 6.386, 5.399], [-1.271, 1.288, 5.407], [-1.264, 3.837, 5.412], [-3.836, 5.094, 6.279], [-3.833, 2.553, 6.291], [-1.268, 5.093, 6.321], [1.282, 5.146, 6.331], [-1.248, 2.557, 6.356], [0.049, 2.603, 7.194], [-2.55, 7.57, 7.19], [-2.574, 5.074, 7.212], [-0.008, 5.219, 7.229], [-2.557, 2.584, 7.231], [-2.692, 6.327, 8.012], [-0.128, 6.452, 8.082], [-2.638, 3.828, 8.103], [0.424, 3.877, 8.862], [0.539, 1.264, 8.932], [-1.55, 6.693, 9.252], [-1.704, 3.621, 9.625], [-1.739, 1.224, 9.978], [-1.488, 5.414, 11.159], [1.171, 4.088, 11.555], [0.077, 1.413, 11.881], [-2.368, 2.936, 12.031], [-0.338, 3.294, 13.407], [-3.134, 5.07, 13.626], [0.055, 5.689, 13.535], [-1.904, 7.078, 13.149], [0.009, 0.92, 14.872], [-2.138, 2.933, 14.989], [-1.576, 5.812, 15.765], [0.661, 3.964, 15.667], [-2.492, 7.521, 17.141], [-3.562, 4.293, 17.162], [-1.251, 3.681, 17.153], [-1.806, 1.304, 17.193], [0.627, 3.976, 18.607], [-1.628, 5.841, 18.631], [-0.012, 1.08, 19.433], [-2.303, 2.934, 19.421], [-0.404, 3.247, 20.751], [-3.214, 5.169, 20.83], [0.282, 5.611, 20.914], [-1.655, 7.045, 20.834]]}, "structure_relaxed_in_r2scan": {"lattice_angstrom": [[2.555, 5.11, 0.0], [-5.11, 2.555, 0.0], [0.66, -0.833, 33.922]], "species": ["Pt", "Pt", "Pt", "Pt", "Si", "Si", "B", "Pt", "Pt", "N", "N", "N", "B", "B", "B", "B", "B", "N", "N", "N", "N", "N", "B", "B", "B", "B", "B", "N", "N", "N", "N", "N", "B", "B", "B", "B", "B", "N", "N", "N", "N", "N", "B", "B", "B", "B", "B", "N", "N", "N", "N", "N", "B", "B", "B", "B", "B", "N", "N", "N", "N", "N", "B", "B", "B", "B", "B", "N", "N", "N", "N", "N", "B", "B", "B", "B", "B", "N", "N", "N", "N", "N", "B", "B", "B", "B", "B", "N", "N", "N", "N", "N", "B", "B", "B", "B", "B", "N", "N", "N", "Pt", "Pt", "Si", "Si", "Pt", "Pt", "Pt", "Pt", "Pt", "Si", "Pt", "Pt", "Si", "Pt", "Pt", "Pt", "Pt", "Si", "Pt", "Si", "Pt", "Pt", "Pt", "Pt", "Pt", "Si", "Pt", "Pt", "Si"], "cartesian_positions_angstrom": [[-2.848, 3.842, -11.327], [-0.534, 1.829, -11.299], [-2.305, 6.715, -10.929], [-0.218, 4.704, -10.914], [1.134, 2.969, -9.851], [-1.518, 3.556, -9.307], [-0.949, 6.013, -9.233], [1.252, 5.593, -8.908], [-3.787, 2.899, -8.847], [-1.356, 5.026, -8.151], [-3.858, 5.051, -8.135], [-1.205, 2.404, -8.015], [-2.598, 5.117, -7.274], [-0.066, 5.096, -7.246], [0.043, 2.521, -7.211], [0.024, 0.031, -7.181], [-2.484, 2.542, -7.182], [-2.566, 6.402, -6.357], [0.015, 3.838, -6.338], [-0.032, 6.372, -6.323], [-2.547, 3.837, -6.307], [0.016, 1.263, -6.276], [1.276, 3.839, -5.43], [-1.287, 6.387, -5.419], [-1.275, 3.842, -5.42], [-1.281, 1.272, -5.406], [-3.818, 3.822, -5.398], [1.276, 5.107, -4.519], [-1.28, 2.558, -4.518], [-1.281, 5.114, -4.516], [1.283, 2.557, -4.52], [-3.83, 2.548, -4.508], [0.0, 5.11, -3.61], [-2.555, 2.553, -3.605], [-2.556, 5.112, -3.609], [-0.0, -0.001, -3.607], [0.002, 2.556, -3.613], [0.0, 6.387, -2.71], [-2.555, 3.832, -2.71], [-2.555, 6.387, -2.71], [0.0, 1.278, -2.71], [0.0, 3.832, -2.71], [1.278, 3.832, -1.807], [-1.278, 1.278, -1.807], [-1.278, 3.832, -1.807], [-1.278, 6.387, -1.807], [-3.832, 3.832, -1.807], [1.278, 5.11, -0.903], [-1.278, 2.555, -0.903], [-1.278, 5.11, -0.903], [-3.832, 2.555, -0.903], [-3.832, 5.11, -0.903], [-2.555, 5.11, 0.0], [0.0, 0.0, 0.0], [0.0, 2.555, 0.0], [0.0, 5.11, 0.0], [-2.555, 2.555, 0.0], [-2.555, 6.387, 0.903], [0.0, 1.278, 0.903], [0.0, 3.832, 0.903], [0.0, 6.387, 0.903], [-2.555, 3.832, 0.903], [-1.278, 3.832, 1.807], [-1.278, 6.387, 1.807], [-3.832, 3.832, 1.807], [1.278, 3.832, 1.807], [-1.278, 1.278, 1.807], [-1.278, 5.11, 2.71], [-3.832, 2.555, 2.71], [-3.832, 5.11, 2.71], [1.278, 5.11, 2.71], [-1.278, 2.555, 2.71], [-0.001, 2.56, 3.611], [0.001, 5.116, 3.611], [-2.552, 2.558, 3.613], [-2.554, 5.109, 3.615], [-0.003, 0.001, 3.606], [-0.008, 1.277, 4.505], [-2.561, 6.39, 4.517], [0.0, 3.842, 4.517], [-2.55, 3.828, 4.52], [-2.555, 1.282, 4.52], [-3.845, 3.825, 5.398], [1.271, 3.842, 5.414], [-1.28, 6.381, 5.417], [-1.273, 1.292, 5.427], [-1.266, 3.837, 5.431], [-3.849, 5.095, 6.282], [-3.838, 2.553, 6.294], [-1.277, 5.091, 6.328], [1.273, 5.15, 6.337], [-1.249, 2.564, 6.362], [0.042, 2.604, 7.198], [-2.556, 7.573, 7.196], [-2.589, 5.07, 7.212], [-0.016, 5.208, 7.248], [-2.562, 2.579, 7.247], [-2.683, 6.314, 8.008], [-0.12, 6.447, 8.1], [-2.672, 3.831, 8.111], [0.412, 3.878, 8.872], [0.486, 1.25, 8.938], [-1.543, 6.677, 9.239], [-1.706, 3.674, 9.622], [-1.773, 1.288, 10.022], [-1.518, 5.463, 11.202], [1.141, 4.201, 11.641], [-0.005, 1.572, 11.935], [-2.522, 3.008, 11.98], [-0.471, 3.454, 13.322], [-3.196, 5.134, 13.668], [0.014, 5.809, 13.601], [-1.994, 7.187, 13.086], [0.027, 0.963, 14.918], [-2.143, 3.035, 15.003], [-1.596, 5.833, 15.768], [0.664, 4.023, 15.678], [-2.53, 7.569, 17.118], [-3.59, 4.36, 17.23], [-1.255, 3.747, 17.146], [-1.829, 1.391, 17.214], [0.59, 4.087, 18.647], [-1.666, 5.921, 18.646], [-0.078, 1.22, 19.454], [-2.369, 3.014, 19.455], [-0.441, 3.393, 20.751], [-3.27, 5.229, 20.853], [0.248, 5.735, 20.954], [-1.728, 7.125, 20.78]]}}], "notes_on_the_results": {"notes": ["the search could add or remove atoms at the chemical potentials given, as if from a reservoir, and the interface energy includes what that gained; had the two crystals been their only source, with pure elements left over, the same cells would give 4.03 J/m², or less if those elements reacted in turn"]}, "run_times": ["structure search with the learned potential PET-MAD (129 atoms): 561 s on 16 vCPUs (Intel Xeon).", "r²SCAN relaxation in our DFT code (129 atoms): 198 s on 16 vCPUs (Intel Xeon).", "r²SCAN single point in our DFT code (129 atoms): 720 s on 16 vCPUs (Intel Xeon)."]}